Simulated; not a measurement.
{"formula": "Ag5Cu3F12", "space_group": "P-62m", "property": "relaxed structure and formation energy", "method": {"name": "r²SCAN", "program": "dft", "known_error": "On oxides and halides in our tests, it missed measured formation enthalpies by 0.07 eV per atom and volumes by 1% on average. Its competing phases and elements may have used any of our builds. Put on one zero, their energies agreed within 0.13 meV per atom in nine of ten, but about one magnetic run in fifty ended in another state."}, "notes": ["A learned potential took the relaxation's first steps, and DFT finished it. No distortion of lower symmetry was looked for, except any that an order of spins or orbitals brings, so the crystal may be unstable against one.", "The hull is built from a list of measured and predicted phases of these elements, in the same method. Most of those were relaxed by a learned potential and then loosely by DFT, which in a few left the potential's cell as it was.", "In our tests the cohesive energies of 22 transition metals missed by 0.4 eV per atom on average, and a compound carries its elements' errors in proportion.", "The states at the Fermi level are averaged over about 0.1 eV.", "A label such as Ag1 counts that element's sites, in the structure's order.", "The formation energy is relative to fcc Ag, fcc Cu and F₂ molecules.", "Our list of phases has no other structure of this formula, so none was compared.", "Without a U, r²SCAN can turn an insulating oxide or halide with moments into a metal.", "r²SCAN can give a metal moments that are too large, or that the real one lacks, and can choose the wrong order."], "caution": "Some of these results are doubtful; see the notes after them.", "values": {"formation_energy_eV_per_atom": -1.503, "energy_above_hull_meV_per_atom": 8, "cohesive_energy_eV_per_atom": 3.33, "band_gap_eV": 0.0, "states_at_fermi_level_per_eV_per_atom": 0.24, "unenhanced_sommerfeld_coefficient_mJ_per_K2_per_mol_of_atoms": 0.57, "density_g_per_cm3": 6.03, "volume_Å3_per_atom": 13.19, "magnetic_order": "ferromagnetic", "kind_of_order_is_decided_in_this_method": false, "net_moment_μB_per_formula_unit": 4.0, "dimensions_of_bonding": 3, "is_polar": false, "nearest_neighbours_Å": {"Cu–F": 1.88, "Ag–F": 2.47}, "neighbours": {"Ag1": "9 F (6 at 2.47 and 3 at 2.86 Å) and 2 Ag at 3.14 Å", "Ag2": "7 F (3 at 2.47 and 4 at 2.52 Å) and 2 Ag at 3.14 Å", "Cu": "6 F (2 at 1.88, 2 at 2.03 and 2 at 2.05 Å) [CuF₆ octahedron, angles 79 to 102°]", "F1": "2 Cu at 2.03 Å (102° apart) and 3 Ag (1 at 2.47 and 2 at 2.86 Å)", "F2": "2 Cu at 2.05 Å (100° apart) and 2 Ag at 2.47 Å", "F3": "1 Cu at 1.88 Å and 4 Ag (2 at 2.47 and 2 at 2.52 Å)"}, "shortest_distances_of_other_pairs_Å": {"Cu–Cu": 3.14, "Ag–Cu": 3.47}, "lowest_mixture_of_other_formulas": [{"formula": "AgCuF3", "space_group": "P-1", "share_of_atoms": 0.5, "formation_energy_eV_per_atom": -1.578, "structure_is_from": "the Materials Project"}, {"formula": "Ag3CuF6", "space_group": "P2_1/c", "share_of_atoms": 0.5, "formation_energy_eV_per_atom": -1.444, "structure_is_from": "OQMD"}], "energy_above_that_mixture_meV_per_atom": 8}, "structure": {"cell": {"a": 9.843, "c": 3.144}, "sites": [["Ag", "2c", "1/3", "2/3", 0], ["Ag", "3f", 0.2786, 0, 0], ["Cu", "3g", 0.6598, 0, 0.5], ["F", "3f", 0.53, 0, 0], ["F", "3f", 0.7936, 0, 0], ["F", "6k", 0.2201, 0.777, 0.5]], "relaxed_in": "r²SCAN", "before_relaxation": {"source": "a calculated one from the Alexandria database", "space_group": "P-62m", "cell": {"a": 10.008, "c": 3.211}, "sites": [["Ag", "2c", "1/3", "2/3", 0], ["Ag", "3f", 0.279, 0, 0], ["Cu", "3g", 0.6593, 0, 0.5], ["F", "3f", 0.5292, 0, 0], ["F", "3f", 0.7937, 0, 0], ["F", "6k", 0.2207, 0.7771, 0.5]]}}, "notes_on_the_results": {"notes": ["Another state ties with parallel spins, which are shown by convention.", "Through its 9 F, Ag1 shares faces with 5 Ag, edges with 6 Cu, and corners with 9 Ag. Through its 7 F, Ag2 shares faces with 2 Ag, edges with 2 Ag and 4 Cu, and corners with 6 Ag and 2 Cu. Through its 6 F, Cu shares edges with 8 Ag and 2 Cu, and corners with 2 Ag.", "The relaxed crystal is itself among the listed phases, one from Alexandria.", "The magnetic order is undecided, since the lowest states are too close to rank with confidence.", "It has no gap, as the valence and conduction bands overlap, by at least 0.34 eV."]}, "run_times": {"relaxation_and_ground_state": ["The learned potential PET-MAD, first guess at the structure, which DFT may not use (20 atoms): 10 s on 4 vCPUs (Intel Xeon).", "r²SCAN single point, 3 runs (20 atoms): from 22 s (176 k-points, light settings) to 47 s (144 k-points, spin-polarised, light settings) on 4 vCPUs (AMD EPYC), summing to 1.8 min.", "r²SCAN single point, 15 runs (spin-polarised): from 13 s (20 atoms, 176 k-points, light settings) to 2.4 min (80 atoms, 36 k-points, light settings) on 16 vCPUs (AMD EPYC), summing to 14 min.", "r²SCAN relaxation, 7 runs (spin-polarised): from 30 s (20 atoms, 192 k-points, 4 steps) to 5.2 min (40 atoms, 288 k-points, 2 steps) on 16 vCPUs (AMD EPYC), summing to 11 min.", "r²SCAN single point with band energies, 4 runs (20 atoms, 576 k-points, spin-polarised): from 44 s (bands at 21 k-points) to 1.9 min (bands at 294 k-points) on 16 vCPUs (AMD EPYC), summing to 4.7 min.", "Together these used 8.0 vCPU-hours."]}}